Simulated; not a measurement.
{"formula": "AgAlTe2", "space_group": "I-42d", "property": "point defect", "of": {"defect": "interstitial Te"}, "method": {"name": "HSE06 supercell at one k-point, with the atoms held where r²SCAN+rVV10 left them after a search in PBEsol, and corrected for its size", "program": "VASP 6.6.1, with our DFT code for the band gap and the permittivities, and pydefect 0.10.1 for the correction", "known_error": "This sort of defect wasn't checked systematically, but donors' levels deeper than 0.1 eV were 0.3 eV from measured ones on average, and anion vacancies' 0.5 eV."}, "notes": ["Charges from +4 to −2 were calculated, in a supercell of 48 atoms whose images lie 11.7 Å apart. There, at one mean-value k-point, away from Γ, VASP relaxed 24 defect structures with PBEsol, and then, with r²SCAN+rVV10, the best at each charge that the defect held. A relaxation stops, often at its first step in the second functional, once it is predicted to gain under 4 meV more in the first or 8 meV in the second, and that gain is counted. One that runs out of steps may have up to 50 meV left. The size correction (after Kumagai and Oba) uses a static permittivity of 9.3 to 9.4 by axis.", "Each charge's spin was chosen in PBEsol, at a k-point that splits degenerate levels, so a higher one may be the true one. Only its likeliest places were calculated, so a lower one may have been missed. Only the nearest neighbours are listed, so longer bonds may be left out.", "The remaining notes are on the crystal's structure and ground state.", "r²SCAN+rVV10 puts Cu's and Ag's filled d levels too high, so such a compound's gap is typically 0.6 to 1.1 eV too narrow, and can close.", "With spin–orbit coupling a gap in r²SCAN+rVV10 is usually too narrow, so it needn't be nearer the real one than the gap without."], "caution": "Some of these results are doubtful; see the notes after them.", "structure": {"cell": {"a": 6.344, "c": 12.019}, "sites": [["Ag", "4a", 0, 0, 0], ["Al", "4b", 0, 0, 0.5], ["Te", "8d", 0.2706, 0.25, 0.125]], "relaxed_in": "r²SCAN+rVV10", "starting_structure": "a measured one from the Crystallography Open Database"}, "values": {"host_band_gap_eV": 2.12, "stable_charges": [2, 1, 0, -2], "transition_levels": [{"charges": "+2/+1", "above_valence_band_eV": 0.12, "below_conduction_band_eV": 2.0}, {"charges": "+1/0", "above_valence_band_eV": 0.21, "below_conduction_band_eV": 1.9}, {"charges": "0/-2", "above_valence_band_eV": 1.84, "below_conduction_band_eV": 0.27}]}, "ground_state": {"method": "r²SCAN+rVV10", "program": "our DFT code", "energy_above_hull_meV_per_atom": 0, "magnetic_order": "none"}, "notes_on_the_results": {"notes": ["VASP then ran HSE06 on five of the defect's structures and on the perfect cell, with the atoms held. Those are the states that were stable in r²SCAN or might become so, and the hybrid hasn't tested any other charge. The valence-band top is the perfect cell's highest level, moved by r²SCAN's step from its k-point to the true top, and the gap of 2.1 eV is HSE06's by our DFT code. These values leave out spin–orbit coupling, which narrows the ground state's gap by 0.16 eV.", "As the Fermi level rises through the gap, the defect's charge goes from +2 to +1, then 0, then −2. (+2/+1) lies 0.12 eV above the valence-band top and 2.00 eV below the conduction-band bottom. (+1/0) lies 0.21 eV above the valence-band top and 1.90 eV below the conduction-band bottom. (0/−2) lies 1.84 eV above the valence-band top and 0.27 eV below the conduction-band bottom. It takes more than one electron at once (negative U), and there the charge −1 lies 0.13 eV higher.", "Counting from the valence-band top, the study from r²SCAN+rVV10's energies, in the same gap, has (+2/+1) at 0.06 eV; (+1/0) at 0.34 eV; (0/−2) at 1.79 eV.", "At a charge of −2, it has 2 Al at 2.58 to 2.64 Å and 2 Ag at 2.75 to 3.35 Å, and one Ag atom has moved 1.3 Å off its site. At a charge of 0, it has 2 Al at 2.54 to 2.78 Å, 1 Te at 2.79 Å and 1 Ag at 3.05 Å, and one Te atom has moved 1.5 Å away from it. At a charge of +1, with one unpaired electron and 64% of the atoms' spin on two Te and one Ag, it has 2 Al at 2.60 to 2.93 Å, 1 Te at 2.78 Å and 1 Ag at 2.82 Å, and one Te atom has moved 1.4 Å away from it. At a charge of +2, it has 2 Te at 2.71 to 3.01 Å and 2 Ag at 2.85 to 3.04 Å, and 2 Ag atoms have moved 0.9 to 1.1 Å away from it.", "That near the valence-band top, and at so high a charge, (+2/+1) may not lie in the gap at all, given the error of the correction for the cell's size. That near the conduction-band bottom, and at so high a charge, (0/−2) may not lie in the gap at all, given the error of the correction for the cell's size.", "The charge +1 is stable by only 0.04 eV, which is within this method's error, so it may not be stable at all."]}, "run_times": {"this_property": ["Our DFT code, r²SCAN single point, 2 runs (8 atoms): 4 s (36 k-points) and 7 s (147 k-points) on 4 vCPUs (AMD EPYC).", "Our DFT code, r²SCAN single point with band energies, 3 runs (8 atoms): from 6 s (36 k-points, bands at 3 k-points) to 15 s (36 k-points, bands at 49 k-points) on 4 vCPUs (AMD EPYC), summing to 27 s.", "Our DFT code, HSE06 single point with band energies (8 atoms, 75 k-points, bands at 4 k-points): 1.8 min on 16 vCPUs (AMD EPYC).", "Our DFT code, r²SCAN DFPT Γ-point phonons, permittivity and Born charges with their ground state (8 atoms, 75 k-points, 6×6×6 k-mesh for the density and further k-points of its own for the field's response): 60 s on 16 vCPUs (AMD EPYC).", "pydefect, finite-size charge corrections, 35 runs: 2 to 3 s each on 4 vCPUs (Intel Xeon), summing to 73 s.", "Its runs, timed or not, include those on the perfect crystal, and the semilocal search for the defect's structures."]}}